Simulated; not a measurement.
{"formula": "Ra4AmO5", "space_group": "I4", "property": "orbital make-up of the electronic states", "method": {"name": "r²SCAN, with Löwdin's projections of the states", "program": "our DFT code", "known_error": "In our tests on 61 crystals, our DFT code and VASP agreed within 0.05 eV on a centre and 1 point on a share nine times in ten, but another choice of orbitals often changes a share by 10 to 60% of itself, and typically moves a centre by 0.1 eV, or by 0.3 for an early metal's d and 0.7 for a metal's p."}, "notes": ["Our DFT code projects the states on free atoms' orbitals, made orthogonal by Löwdin's method, and our own script averages over energy, so counts and shares are approximate.", "A shell's centre is the mean energy of the middle 80% of its filled states, over all its element's atoms, and its marks are the means around their 10% and 90% points. Its count includes its share of the bonds, so a formally empty shell has one too.", "What a shell has below the lowest energy that is counted, as in the 2s bands of N, O and F, is left out, so its count can be short.", "Energies are from the Fermi level, and states are counted down to −12 eV. A shell may have gaps between its marks, so its centre is a mean and needn't be a level. Weight in a distant band can pull a mark far out, and the centre too.", "In reality the 5f states of Am are much changed by spin–orbit coupling and by correlation, which are left out, so their figures are only a rough guide.", "Densities of states are of both spins, and are converged to about 5%, except beside narrow peaks and in dips. Those at the Fermi level are averaged over about 0.1 eV, so beside a steep edge they take in its tail.", "The rest of the states lies in shells that aren't named, such as most elements' outer s, or in no orbital, as between the atoms. Most metals' empty p shells aren't projected on, so their neighbours' counts and shares take in part of that weight.", "The empty d shell of Ra is projected on for the shares, and not for the counts.", "The d shells of Ra and Am are wide enough to take in part of the neighbours' states, so their weight in the filled states and at the Fermi level can be too high.", "The remaining notes are on the crystal's structure and ground state.", "Nearly all the compounds of Am and Ra from which the hull is built are copies of like elements' compounds, so a missing competing phase is likelier than usual.", "A partly filled 5f shell has several states in r²SCAN, and a calculation can end in one that is up to 0.1 eV per atom above the lowest, with another gap and another ranking of the magnetic orders. In our tests, r²SCAN's volumes for metals with moments on americium ran from 4 to 15% too large. In our tests against measurement, r²SCAN bound trivalent americium too weakly, by about 0.8 eV for each Am atom, and tetravalent by 0.4. So it can make americium divalent where it really isn't.", "The ground state's moments on americium are the spins alone, without the orbital moments that spin–orbit coupling brings. In trivalent americium, the usual kind, the orbital moment cancels the spin, so americium may really have no moment.", "DFT can miss strong correlation in the 5f bands of americium, so the real states at the Fermi level may be quite different.", "Without a U, r²SCAN can turn an insulating oxide or halide with moments into a metal.", "r²SCAN can give a metal moments that are too large, or that the real one lacks, and can choose the wrong order."], "caution": "Some of these results are doubtful; see the notes after them.", "values": {"filled_shells": {"Am 6d": {"electrons_per_atom": 1.1, "centre_eV": -4.05, "lower_mark_eV": -4.7, "upper_mark_eV": -1.7}, "Am 5f": {"electrons_per_atom": 6.7, "centre_eV": -0.29, "lower_mark_eV": -1.1, "upper_mark_eV": -0.1}, "O 2p": {"electrons_per_atom": 5.1, "centre_eV": -3.85, "lower_mark_eV": -4.6, "upper_mark_eV": -3.2}}, "states_at_the_fermi_level_per_eV_per_atom": 0.14, "mean_states_per_eV_per_atom_in_ranges_from_the_fermi_level": {"−1.5 to 0 eV": 0.47, "−0.3 to 0 eV": 0.78, "0 to 0.3 eV": null, "0 to 1.5 eV": 0.28}, "shares_at_the_fermi_level_percent": {"Am 5f": 86, "Ra 6d": 8, "O 2p": 4, "Am 6d": 1, "the rest": 1}, "states_at_the_fermi_level_per_eV_per_atom_of_its_element": {"Ra 6d": 0.027, "Am 6d": 0.017, "Am 5f": 1.22, "O 2p": 0.011}}, "structure": {"cell": {"a": 8.731, "c": 5.833}, "sites": [["Ra", "8c", 0.104, 0.2974, 0], ["Am", "2a", 0, 0, 0.4832], ["O", "2a", 0, 0, 0.1043], ["O", "8c", 0.0909, 0.2764, 0.5241]], "relaxed_in": "r²SCAN", "starting_structure": "a guess, made by putting other elements into another crystal's structure, with its cell estimated from like compounds, by learned potentials and a fit to DFT's volumes"}, "ground_state": {"method": "r²SCAN", "program": "our DFT code", "energy_above_hull_meV_per_atom": 32, "magnetic_order": "antiferromagnetic"}, "notes_on_the_results": {"notes": ["No mean is given from 0 to 0.3 eV, since so many states lie near the range's far end that the table's steps of 0.05 eV, with a slight error in the Fermi level, could change it by over a tenth.", "Averaged over about 0.1 eV, the curve that gives the ranges' means has 0.789 at its own Fermi level, so the figures at the Fermi level depend much on how the states are smeared and sampled.", "Within 1.5 eV of the Fermi level the density of states, per eV and atom and averaged over about 0.1 eV, is highest (2.48) at −0.35 eV. It stays above half of that from −0.42 to −0.28 eV. Unaveraged, it is under 0.002, as in a gap or a very light band, from about −2.78 to −0.43 eV."]}, "run_times": {"this_property": ["Our DFT code, r²SCAN single point with density of states, 2 runs (20 atoms, 96 k-points, 704-point k-mesh for the density of states, spin-polarised): 2.1 to 3.9 min each on 16 vCPUs.", "Of these, the runs added for the analysis of the shells (methods run: r²SCAN) used 34 vCPU-minutes.", "Of these, the runs added for the analysis of the Fermi level (methods run: r²SCAN) used 62 vCPU-minutes.", "A calculation may also rest on runs that weren't added for it."]}}